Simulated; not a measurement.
{"material": "amorphous La₆₁Si₂₂Al₁₁Zr₆ oxide", "nominal_atomic_percent": {"Al": 4.17, "La": 23.11, "O": 62.12, "Si": 8.33, "Zr": 2.27}, "how_its_cells_were_made": "The learned potential PET-MAD-S 1.6 cooled 6 melts of about 100 atoms (starting temperature 3400 to 4400 K) at 75 to 97 K/ps, with its pressure corrected to DFT's, to 45% of their starting temperature, and then to 300 K in a few ps. VASP, in r²SCAN+rVV10 without spin, then relaxed each glass's atoms and volume at 0 K. Springs kept the hot anions from pairing. So fast a quench leaves more disorder than a real glass has, and the composition may really crystallise or unmix.", "cell": "Number 6 of 6. One cell's values scatter about the glass's.", "atoms_in_the_cell": {"Al": 4, "La": 22, "O": 61, "Si": 8, "Zr": 3}, "structure": {"method": "A learned potential's quench, last relaxed in r²SCAN+rVV10 by our DFT code.", "cubic_cell_side_angstrom": 11.269, "positions_angstrom": {"Al": [[9.12, 6.89, 6.55], [5.81, 9.29, 9.22], [0.27, 4.45, 6.76], [8.28, 7.86, 11.26]], "La": [[10.12, 5.7, 9.33], [1.19, 2.46, 4.28], [2.82, 3.02, 8.58], [5.09, 0.9, 3.07], [3.68, 9.53, 6.49], [10.36, 1.7, 8.31], [3.82, 6.93, 3.26], [3.52, 3.68, 1.11], [8.89, 9.55, 8.38], [5.95, 5.98, 10.7], [8.82, 7.26, 3.25], [1.66, 10.39, 3.05], [6.62, 1.28, 10.83], [3.0, 11.27, 11.02], [2.92, 7.0, 9.39], [9.69, 10.56, 4.76], [6.03, 6.32, 6.86], [8.93, 3.89, 4.77], [9.19, 3.91, 0.86], [0.46, 7.95, 0.71], [0.66, 7.74, 5.38], [6.7, 0.86, 6.63]], "O": [[10.43, 5.8, 6.97], [1.17, 9.88, 6.82], [6.98, 8.53, 10.3], [10.3, 6.24, 1.5], [9.81, 8.45, 6.16], [11.04, 10.46, 9.14], [2.44, 9.74, 9.09], [6.62, 10.18, 7.97], [7.98, 3.18, 6.91], [2.11, 2.36, 10.7], [1.42, 0.89, 8.35], [9.1, 0.22, 6.94], [0.59, 3.9, 8.4], [5.21, 10.42, 10.47], [10.95, 8.86, 3.49], [8.74, 0.18, 10.03], [2.2, 4.29, 3.01], [0.25, 0.42, 4.21], [7.76, 4.76, 2.74], [2.65, 8.76, 4.48], [8.38, 7.16, 8.1], [0.48, 3.98, 0.71], [7.75, 9.11, 4.29], [4.14, 5.77, 5.28], [8.2, 1.86, 1.32], [5.61, 10.6, 4.92], [5.2, 2.08, 5.28], [5.43, 8.7, 3.03], [4.42, 7.81, 0.24], [0.84, 10.28, 0.64], [8.79, 3.41, 9.43], [2.59, 7.27, 6.92], [5.49, 3.17, 2.74], [7.95, 0.93, 3.83], [3.77, 4.97, 10.47], [1.58, 5.17, 5.85], [9.45, 10.9, 1.94], [1.68, 6.89, 2.35], [4.97, 7.92, 8.48], [5.52, 8.13, 5.52], [10.62, 5.93, 4.23], [2.71, 2.68, 6.23], [3.09, 0.73, 4.53], [8.01, 6.13, 5.43], [10.81, 3.08, 5.99], [4.12, 0.59, 7.1], [5.28, 5.56, 1.86], [7.38, 7.97, 1.47], [0.69, 6.89, 9.96], [6.69, 3.93, 0.49], [1.57, 1.69, 1.8], [6.42, 2.22, 8.71], [4.56, 1.63, 0.57], [9.68, 8.86, 11.01], [8.42, 6.14, 10.86], [10.46, 3.53, 3.03], [6.79, 11.02, 1.68], [3.86, 10.37, 1.7], [10.84, 1.67, 11.13], [6.65, 4.85, 8.63], [3.62, 5.13, 7.76]], "Si": [[3.77, 1.54, 5.82], [6.15, 9.15, 4.43], [7.46, 3.47, 8.43], [6.34, 4.33, 2.07], [1.21, 10.52, 8.32], [0.87, 2.4, 0.51], [8.14, 0.54, 2.26], [2.99, 5.76, 6.4]], "Zr": [[5.61, 9.19, 1.0], [0.43, 5.22, 2.65], [10.21, 10.93, 0.02]]}}, "density": {"method": "The volume that VASP's r²SCAN+rVV10 gave after the learned potential's quench.", "known_error": "It was 4% from the measured density (root mean square) in 45 oxide glasses and dense films.", "g_per_cm3": 5.38}, "thermal_conductivity": {"method": "Calculated by the harmonic theory of Allen and Feldman, in r²SCAN+rVV10 without spin, by our plane-wave PAW DFT code. That relaxed the cell's atoms again at its volume, to 0.003 eV/Å, and found its force constants by perturbation theory, at 500 eV and Γ. They were interpolated to 4×4×4 wavevectors, with the long-ranged forces of the Born charges. A mode's diffusivity sums its couplings to the others by the heat flux, and we gave that sum's delta function a Gaussian's standard deviation of 1 meV, which is four spacings of the lower half of the modes. The modes have Bose–Einstein statistics, and the structure is frozen at every temperature. Anharmonicity, the long free paths of sound waves, any electrons' heat and a film's interfaces are left out.", "known_error": "It usually reads low, and it failed its check on films. For about 55 bulk oxide glasses at room temperature, it gave a median 0.8 of the measured value, and 0.65 to 1.1 for eight in ten. About a quarter of those were measured as diffusivities, which we multiplied by our own heat capacities. For 19 oxide and nitride films the median was 0.8 too, but that range was 0.5 to 1.6, and it predicted the changes between one laboratory's films no better than assuming none. In–Zn and In–Ga–Zn oxides read 0.45 to 0.75, and no oxide of Hf or Zr could be checked. Other temperatures are nearly unchecked, and the cold values can be much lower still, as Si₃N₄'s was at 100 K.", "at_300_k_w_per_m_k": 0.7, "along_x_y_and_z_at_300_k_w_per_m_k": [0.72, 0.701, 0.68], "by_temperature_w_per_m_k": {"100 K": 0.394, "150 K": 0.52, "200 K": 0.605, "250 K": 0.661, "300 K": 0.7, "400 K": 0.748, "500 K": 0.775, "600 K": 0.791}}, "dielectric_response": {"method": "Perturbation theory in r²SCAN+rVV10 by our DFT code, on a shifted 2×2×2 mesh, with the ions' part from the harmonic modes at Γ. One soft mode can dominate that part in a cell.", "known_error": "These weren't themselves checked against measurements. In 356 oxide cells both constants were a median 2% above those of a method in VASP, whose static constant erred by about 25% against measured oxides. That one was 1.6 to 1.8 times too high for five of nine films with much La or Zr, and only 0.4 to 0.6 of the four highest measured constants, those of Nb₂O₅, SrTa₂O₆, LaLuO₃ and a bismuth borate.", "electronic_dielectric_constant": 3.76, "static_dielectric_constant": 20.5, "mean_born_charges_e": {"Al": 2.59, "La": 4.08, "O": -2.29, "Si": 3.17, "Zr": 4.78}}, "run_times": ["r²SCAN+rVV10 relaxation, perturbation theory with a field and Allen–Feldman sums in our DFT code (98 atoms): 537 s on 16 vCPUs (AMD EPYC)."]}